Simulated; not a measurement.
{"formula": "Rh2IrS6", "space_group": "C2/m", "property": "Bader charges", "method": {"name": "r²SCAN, with Bader's analysis of the density", "program": "our DFT code", "known_error": "In our tests on over 100 crystals, our DFT code's and VASP's mean charges of an element differed by 0.01 e in the median, and by about 0.3 e at most, in perchlorates, where our DFT code's match a calculation with all the electrons."}, "notes": ["Sites are numbered by element in the order of the structure's list, and are given only where an element's atoms differ by 0.05 e or more.", "A Bader charge is not an oxidation state: in a salt it's usually smaller, and in an alloy it also counts how the atoms share the space.", "Our own script averages the atoms' charges, and gives any maximum of the density on a bond between two like atoms of a non-metal or metalloid to those atoms.", "Electrons between the atoms, as in an electride, count as an atom's unless the density has a maximum there.", "The values leave out spin–orbit coupling."], "structure": {"cell": {"a": 17.717, "b": 3.557, "c": 4.673, "beta": 90.18}, "sites": [["Rh", "4i", 0.3403, 0, 0.5124], ["Ir", "2a", 0, 0, 0], ["S", "4i", 0.1222, 0, 0.1973], ["S", "4i", 0.2191, 0, 0.7413], ["S", "4i", 0.4594, 0, 0.2978]], "relaxed_in": "r²SCAN", "starting_structure": "a calculated one from the Open Quantum Materials Database"}, "values": {"mean_charges_e": {"Rh": 0.57, "Ir": 0.6, "S": -0.29}, "charges_of_unlike_sites_e": {"S1": -0.36, "S2": -0.29, "S3": -0.22}, "mean_basin_volumes_Å3": {"Rh": 14.0, "Ir": 15.5, "S": 17.3}}, "ground_state": {"method": "r²SCAN", "program": "our DFT code", "energy_above_hull_meV_per_atom": 43, "magnetic_order": "none"}, "run_times": {"this_property": ["Our DFT code, r²SCAN single point with Bader charges (9 atoms, 560 k-points): 17 s on 16 vCPUs (Intel Xeon)."]}}